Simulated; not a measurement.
{"formula": "LiMgPdSb", "space_group": "F-43m", "property": "band gap", "method": {"name": "HSE06, without phonons or spin–orbit coupling, but for the values that name the coupling", "program": "dft", "known_error": "In our tests HSE06 closed several narrow gaps, of up to 0.3 eV, and an optical one of 0.75 eV. A zero can also be false where the real crystal has a lower symmetry."}, "structure": {"cell": {"a": 6.503}, "sites": [["Li", "4a", 0, 0, 0], ["Mg", "4c", 0.25, 0.25, 0.25], ["Pd", "4b", 0.5, 0.5, 0.5], ["Sb", "4d", 0.75, 0.75, 0.75]], "relaxed_in": "r²SCAN", "starting_structure": "a calculated one from the Materials Project"}, "values": {"band_gap_eV": 0.0, "band_gap_with_spin_orbit_eV": 0.0}, "ground_state": {"method": "r²SCAN", "program": "dft", "energy_above_hull_meV_per_atom": 91, "band_gap_eV": 0.0, "band_gap_with_spin_orbit_eV": 0.0, "magnetic_order": "none"}, "notes_on_the_results": {"notes": ["The valence and conduction bands overlap, by at least 0.53 eV.", "When HSE06 is made self-consistent with spin–orbit coupling, any gap is still under 0.05 eV."]}, "run_times": {"this_property": ["HSE06 single point with band energies (4 atoms, 6×6×6 k-mesh, bands at 2 k-points): 21 s on 16 vCPUs (AMD EPYC).", "HSE06+SOC single point (4 atoms, 6×6×6 k-mesh): 33 s on 16 vCPUs (AMD EPYC).", "Together these used 14 vCPU-minutes."]}}